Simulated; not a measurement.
{"formula": "NiCrSe4", "space_group": "P2/m", "property": "Bader charges", "method": {"name": "r²SCAN+rVV10, with Bader's analysis of the density", "program": "our DFT code", "known_error": "In our tests on over 100 crystals, our DFT code's and VASP's mean charges of an element differed by 0.01 e in the median, and by about 0.3 e at most, in perchlorates, where our DFT code's match a calculation with all the electrons."}, "notes": ["Sites are numbered by element in the order of the structure's list, and are given only where an element's atoms differ by 0.05 e or more.", "A Bader charge is not an oxidation state: in a salt it's usually smaller, and in an alloy it also counts how the atoms share the space.", "Our own script averages the atoms' charges, and gives any maximum of the density on a bond between two like atoms of a non-metal or metalloid to those atoms.", "Electrons between the atoms, as in an electride, count as an atom's unless the density has a maximum there.", "The remaining notes are on the crystal's structure and ground state.", "Without a U, r²SCAN+rVV10 can turn an insulating sulfide or selenide with moments into a metal, as r²SCAN did GaV₄S₈ in our tests, though most such metals had no gap in HSE06 either.", "r²SCAN+rVV10 can give a metal moments that are too large, or that the real one lacks, and can choose the wrong order."], "caution": "The crystal's structure or ground state is in some doubt; see the notes after the results.", "structure": {"cell": {"a": 5.289, "b": 3.586, "c": 6.116, "beta": 89.73}, "sites": [["Ni", "1a", 0, 0, 0], ["Cr", "1f", 0, 0.5, 0.5], ["Se", "2m", 0.26, 0, 0.3282], ["Se", "2n", 0.2362, 0.5, 0.848]], "relaxed_in": "r²SCAN+rVV10", "starting_structure": "a calculated one from the Alexandria database"}, "values": {"mean_charges_e": {"Ni": 0.49, "Cr": 1.2, "Se": -0.42}, "charges_of_unlike_sites_e": {"Se1": -0.51, "Se2": -0.34}, "mean_basin_volumes_Å3": {"Ni": 10.5, "Cr": 10.2, "Se": 23.8}}, "ground_state": {"method": "r²SCAN+rVV10", "program": "our DFT code", "energy_above_hull_meV_per_atom": 42, "magnetic_order": "antiferromagnetic", "kind_of_order_is_decided_in_this_method": false}, "notes_on_the_results": {"notes": ["The remaining notes are on the crystal's structure and ground state.", "The magnetic order is undecided, since the lowest states are too close to rank with confidence."]}, "run_times": {"this_property": ["Our DFT code, r²SCAN+rVV10 single point with Bader charges (12 atoms, 378 k-points, spin-polarised): 79 s on 16 vCPUs (AMD EPYC)."]}}